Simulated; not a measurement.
{"formula": "SmFeO3", "space_group": "Pnma", "property": "relaxed structure and ground state", "method": {"name": "PBE+D3", "program": "our DFT code", "in_general": "The crystal is relaxed with density functional theory in our DFT code, a plane-wave PAW code, using PBE+D3, with spin. That is PBE, a GGA functional, with the D3(BJ) correction for dispersion forces. DFT starts from a learned potential's guess (PET-MAD or PET-OMat) where that lies near the starting structure, and from the starting structure too where the guess goes far. A few collinear magnetic orders are tried wherever a moment survives, and the relaxation keeps the starting symmetry unless such an order lowers it. All this is at 0 K, for perfectly ordered crystals, without zero-point energy, spin–orbit coupling or a Hubbard U.", "caveats": ["Sm's empty 4f level may really lie below the conduction band, and narrow the gap.", "Holding 4f in the core can leave false steps in formation energy against La and Lu, which keep it in the valence. We haven't measured them in PBE+D3. A frozen 4f shell overstates the lanthanides' contraction. In our r²SCAN tests against measured cells, insulators' volumes were typically 2% too large with Pr or Nd and 1 to 2% too small with Dy to Tm, against 0.5% too large with Y, La or Lu.", "Our PAW files hold the 4f electrons of Sm in the core, as those of a trivalent ion, so its 4f moments and levels are left out unless a method treats that shell by name."]}, "notes": ["Sm is calculated as trivalent, with its 4f electrons held in the core, so their moment and levels are left out. Its PAW file is pslibrary's, regenerated by Quantum ESPRESSO 7.5's atomic code with an added f projector that was set by agreement with VASP."], "values": {"volume_Å3_per_atom": 11.65, "density_g_per_cm3": 7.25, "formation_energy_eV_per_atom": -2.443, "band_gap_eV": 0.56, "least_direct_gap_eV": 0.56, "magnetic_order_without_4f_moments": "antiferromagnetic", "net_spin_moment_without_4f_moments_μB_per_formula_unit": 0.0, "largest_atomic_spin_moment_without_4f_moments_μB": 3.52}, "structure": {"cell": {"a": 5.665, "b": 7.676, "c": 5.357}, "sites": [["Sm", "4c", 0.066, 0.25, 0.5171], ["Fe", "4a", 0, 0, 0], ["O", "4c", 0.4699, 0.25, 0.4015], ["O", "8d", 0.1987, 0.5512, 0.3018]], "relaxed_in": "PBE+D3", "starting_structure": "a measured one from the Crystallography Open Database", "before_relaxation": {"space_group": "Pnma", "cell": {"a": 5.592, "b": 7.706, "c": 5.398}, "sites": [["Sm", "4c", 0.0555, 0.25, 0.5147], ["Fe", "4a", 0, 0, 0], ["O", "4c", 0.474, 0.25, 0.408], ["O", "8d", 0.199, 0.545, 0.303]]}}, "measured": ["Measured at an unlisted temperature: a = 5.592 Å, b = 7.706 Å and c = 5.398 Å (Sangaletti et al., Journal of the European Ceramic Society 21, 719, 2001; COD 1526441). The relaxed volume is 0.1% larger. In the measured cell, the relaxed fractional coordinates put every atom within 0.06 Å of its measured place."], "notes_on_the_results": {"notes": ["Relaxed SmFeO₃: space group Pnma, 20 atoms in the primitive cell, 11.65 Å³ per atom, 7.25 g/cm³", "Neighbours: Sm has 8 O at 2.31 to 2.69 Å [1 more O at 3.16 Å]. Fe has 6 O (2 at 2.00, 2 at 2.01 and 2 at 2.05 Å) [FeO₆ octahedron]. O1 has 2 Fe at 2.00 Å (148° apart) and 2 Sm at 2.31 and 2.37 Å. O2 has 2 Fe at 2.01 and 2.05 Å (148° apart) and 3 Sm (1 at 2.35, 1 at 2.54 and 1 at 2.69 Å). The shortest Sm–Fe distance is 3.12 Å, Sm–Sm 3.77 Å and Fe–Fe 3.84 Å.", "Formation energy: −2.443 eV per atom, from rhombohedral Sm (space group R-3m), ferromagnetic bcc Fe (space group Im-3m) and O₂ molecules.", "Holding 4f in the core can leave false steps in formation energy against La and Lu, which keep it in the valence. We haven't measured them in PBE+D3. A frozen 4f shell overstates the lanthanides' contraction. In our r²SCAN tests against measured cells, insulators' volumes were typically 2% too large with Pr or Nd and 1 to 2% too small with Dy to Tm, against 0.5% too large with Y, La or Lu. Sm's empty 4f level may really lie below the conduction band, and narrow the gap.", "Magnetism: antiferromagnetic, with no net moment. Spins are opposed in all of the Fe–Fe pairs at 3.84 Å and in all at 3.90 Å. The spins form alternating (110) layers, 2.3 Å apart. The pairs that O bridges at over 140° are Fe–O–Fe at 3.84 Å (148°) and 3.90 Å (148°), all opposed. The moments within atomic spheres, whose radii are about 0.4 of each atom's shortest bond and so grow with it, are Fe ±3.52 μB. Sm's 4f moment is left out, since its 4f electrons are held in the core.", "This is the lowest state found from 30 collinear starts. On one structure close to the final one, rougher runs with fewer k-points give the states these energies in meV per Fe, by the share of Fe–Fe pairs that are opposed: this order (all at 3.84 Å and all at 3.90 Å), −202; none at 3.84 Å and all at 3.90 Å, −104; half at 3.84 Å and half at 3.90 Å, −47; none at 3.84 Å and half at 3.90 Å, −41; parallel, 0. With each relaxed and with the full k-points, this state lies 148 meV per Fe below parallel spins. The list leaves out further states, from −32 up. In the list, the states at −104, −47, −41 and 0 are metals.", "Band gap (PBE+D3): 0.56 eV, direct, at the zone-boundary point k = (0, 0.5, 0.5). Here k is in the reciprocal axes of the conventional cell."]}, "run_times": {"this_calculation": ["Our DFT code, PBE+D3 single point, 21 runs (20 atoms): from 10 s (90 k-points, light settings) to 38 s (90 k-points, spin-polarised, light settings) on 4 vCPUs (AMD EPYC), summing to 8.1 min.", "Our DFT code, PBE+D3 single point, 19 runs (spin-polarised): from 13 s (40 atoms, 45 k-points, light settings) to 60 s (20 atoms, 180 k-points) on 16 vCPUs, summing to 7.7 min.", "Our DFT code, PBE+D3 relaxation, 3 runs (20 atoms, spin-polarised): from 53 s (90 k-points, 7 steps) to 6.9 min (180 k-points, 15 steps) on 16 vCPUs, summing to 10 min.", "Our DFT code, PBE+D3 single point with band energies, 2 runs (20 atoms, 180 k-points, spin-polarised): 18 s (bands at 15 k-points) and 33 s (bands at 166 k-points) on 16 vCPUs (AMD EPYC).", "s-dftd3, D3 dispersion energies at several volumes (20 atoms): 1 s on 4 vCPUs (AMD EPYC).", "Together these used 5.5 vCPU-hours."]}}